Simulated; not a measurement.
{"formula": "Rh5AuZn6", "space_group": "Immm", "property": "Bader charges", "method": {"name": "r²SCAN, with Bader's analysis of the density", "program": "our DFT code", "known_error": "In our tests on over 100 crystals, our DFT code's and VASP's mean charges of an element differed by 0.01 e in the median, and by about 0.3 e at most, in perchlorates, where our DFT code's match a calculation with all the electrons."}, "notes": ["Sites are numbered by element in the order of the structure's list, and are given only where an element's atoms differ by 0.05 e or more.", "A Bader charge is not an oxidation state: in a salt it's usually smaller, and in an alloy it also counts how the atoms share the space.", "Our own script averages the atoms' charges, and gives any maximum of the density on a bond between two like atoms of a non-metal or metalloid to those atoms.", "Electrons between the atoms, as in an electride, count as an atom's unless the density has a maximum there.", "The values leave out spin–orbit coupling."], "structure": {"cell": {"a": 4.239, "b": 6.048, "c": 12.716}, "sites": [["Rh", "2a", 0, 0, 0], ["Rh", "4i", 0, 0, 0.3389], ["Rh", "4j", 0.5, 0, 0.1686], ["Au", "2d", 0.5, 0, 0.5], ["Zn", "4h", 0, 0.2643, 0.5], ["Zn", "8l", 0, 0.2425, 0.1708]], "relaxed_in": "r²SCAN", "starting_structure": "a calculated one from the Alexandria database"}, "values": {"mean_charges_e": {"Rh": -0.48, "Au": -0.56, "Zn": 0.49}, "charges_of_unlike_sites_e": {"Rh1": -0.46, "Rh2": -0.45, "Rh3": -0.52}, "mean_basin_volumes_Å3": {"Rh": 16.3, "Au": 18.3, "Zn": 10.5}}, "ground_state": {"method": "r²SCAN", "program": "our DFT code", "energy_above_hull_meV_per_atom": 0, "magnetic_order": "none"}, "run_times": {"this_property": ["Our DFT code, r²SCAN single point with Bader charges (12 atoms, 540 k-points): 51 s on 4 vCPUs (AMD EPYC)."]}}